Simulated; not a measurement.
{"step": "SiH2I2* → SiH2I* + I*", "face": "NbSi₂(10-12)", "about": "Part of a network of reactions for the thermal atomic layer deposition of NbSi2 on itself. The slab was cut from the crystal at rev-vdW-DF2's lattice (a = 4.810, c = 6.607 Å), and is 7.6 Å thick, with its lowest 52% of atoms held and Si outermost. In rev-vdW-DF2 it had the lowest surface energy, by only 1 to 3%, of 24 endings of 6 low-index faces that aren't polar, each in its smallest cell, at chemical potentials midway between those of the film's equilibria with its two neighbouring solids. In rev-vdW-DF2's tests of this slab with Cl, CO and an adatom, a finer k-mesh than the energies' moved an energy of adsorption by up to 0.006 eV (0.5%), a wider cell (where the site was the same) by 0.01 eV (1.0%), and more held layers by 0.03 eV (2.5%), where the percentages are of those energies' mean size.", "method": "Plane-wave PAW DFT in our DFT code. rev-vdW-DF2 made the structures and vibrations, from starts that learned potentials proposed, and r²SCAN+rVV10, optB88-vdW and RPBE are single points on those structures. optB88-vdW is close kin to rev-vdW-DF2, so their agreement shows little, and RPBE has no dispersion, so it binds large fragments too weakly. A star marks what is adsorbed. Each fragment is alone in its cell on a clean face, where a film that grows is crowded and rough. Energies are electronic, with no zero-point energy unless they say so. The slab is Nb27Si60, with its lowest 45 atoms held, in a cell of 1.53 nm² by 25 Å, with a dipole correction. Its k-mesh is 2×2 shifted for structures and 3×3 shifted for energies, which are extrapolated from a Gaussian smearing of 0.2 eV. Each energy had a search for lower electronic states. rev-vdW-DF2's also tested for a magnet, and the other methods have spin only where it found one. Wavenumbers are with the slab held still, so by the reduced mass the stretch of a bond to one of its atoms is too low, by up to about half where that atom is much the lighter. Reactants and products are each at their lowest found, and apart, from runs that aren't among those timed here. For a metal complex that any cycle doses, a whole silane, H2, O2, O3 and N2O, that is only among the forms in which it lands from the gas. Free molecules and solids were relaxed in rev-vdW-DF2 too, in cells and meshes of their own, and each method has one cutoff for them and the slab. Atoms count as bonded within 1.22 times the sum of their covalent radii plus 0.1 Å, and hollows of different stacking aren't told apart.", "search": "The learned potential PET-MAD began 18 scans and 40 guesses with the bonds half made, and refined the lowest, which it also tried at 24 other places. Another learned potential climbed from 32 copies of the lowest tops. DFT tried 4 of the lowest paths, and a lower one may exist. Moves between sites and conformers are taken to be faster than the step. One calculator jumped between all these structures, which is the likely cause of any warning on its trajectory's energy.", "known_errors": ["Against 15 barriers of small molecules on Ru, Rh, Ir and NiAl, derived from measurements (three are those of functionals that match molecular beams, one of them RPBE), the mean absolute error was 0.41 eV (46% of the mean size) in rev-vdW-DF2, 0.50 (55%) in r²SCAN+rVV10, 0.35 (39%) in optB88-vdW and 0.16 (18%) in RPBE. On average rev-vdW-DF2 put the 7 from the gas 0.56 eV (77%) too low, the 5 splittings on the surface 0.29 eV (31%) too low and the 3 recombinations 0.28 eV (22%) too high. In rev-vdW-DF2, 29 differences between them of over 0.2 eV (0.87 on average) were 58% off, and 86% had the right sign. So rev-vdW-DF2 missed our pass mark (0.2 eV and 25%, with differences under 50% off and 85% right in sign). RPBE met it. Trends between faces are barely tested. No measured case had a halogen, a precursor or a large ligand, or was on Mo or a silicide.", "A random 162 steps were searched again on PET-MAD alone, about three times as hard and from another seed. In rev-vdW-DF2 its top was over 0.1 eV lower (about 14% of a typical barrier) in 24, and that much higher in 11. Only 10 of the lower ones were converged saddles that lead to the products, and those were at most 0.5 eV lower.", "As a test of the program alone, VASP made r²SCAN+rVV10 single points on the same structures for 1099 steps of smaller fragments without spin. Its barriers differed from our DFT code's by a mean 0.004 eV (0.6% of their mean size), and by at most 0.03."], "outcome": "The top is a saddle that was converged on DFT's forces, with a negative curvature along its mode. DFT relaxations from its two sides gave the structures before and after it. Those could stop at 0.05 eV/Å, so either may be a shelf and no true minimum.", "top_above_the_reactants_eV": {"rev-vdW-DF2": 0.02, "r²SCAN+rVV10": 0.0, "optB88-vdW": 0.02, "RPBE": 0.06, "range": "0.06 eV, of values near zero (0.02 eV without RPBE)"}, "top_above_the_free_molecule_eV": {"rev-vdW-DF2": -1.55, "r²SCAN+rVV10": -1.6, "optB88-vdW": -1.48, "RPBE": -0.3, "range": "1.30 eV, 105% of their mean size (0.12 eV without RPBE)", "signs": "agree"}, "reaction_energy_eV": {"rev-vdW-DF2": -0.83, "r²SCAN+rVV10": -0.85, "optB88-vdW": -0.69, "RPBE": -0.81, "range": "0.16 eV, 20% of their mean size (0.16 eV without RPBE)", "signs": "agree"}, "rates": {"about": "By transition-state theory, at kT/h over the highest in free energy of the top and the two sides, with no tunnelling, diffusion or count of equivalent paths. Where two fragments meet, a constant is per site, and is to be multiplied by both coverages. The adsorbate's atoms vibrate harmonically on a rigid slab, with imaginary modes and those under 50 cm⁻¹ raised to that, which understates the entropy of what is loosely bound.", "°C": [200, 300, 400], "forward": {"rev-vdW-DF2_zero_point_change_to_the_top_eV": -0.02, "rev-vdW-DF2_prefactor_over_the_top_at_300_°C_per_s": "1.9e+12", "log10_rate_constant_per_s": {"rev-vdW-DF2": [12.3, 12.3, 12.3], "r²SCAN+rVV10": [12.4, 12.4, 12.4], "optB88-vdW": [12.2, 12.3, 12.3], "RPBE": [11.8, 11.9, 12.0], "range": [0.6, 0.5, 0.4], "range_without_RPBE": [0.2, 0.1, 0.1]}}, "backward": {"rev-vdW-DF2_zero_point_change_to_the_top_eV": 0.01, "rev-vdW-DF2_prefactor_over_the_top_at_300_°C_per_s": "6.2e+12", "log10_rate_constant_per_s": {"rev-vdW-DF2": [3.7, 5.3, 6.4], "r²SCAN+rVV10": [3.5, 5.2, 6.3], "optB88-vdW": [5.1, 6.5, 7.4], "RPBE": [3.4, 5.1, 6.3], "range": [1.7, 1.4, 1.1], "range_without_RPBE": [1.6, 1.3, 1.1]}}, "from_the_gas": {"about": "Of an ideal gas that is trapped at every collision, and then either leaves or takes this step, on 15 sites a nm².", "collisions_per_site_and_s_at_10_Pa": [4800.0, 4400.0, 4000.0], "log10_chance_per_collision": {"rev-vdW-DF2": [0.0, 0.0, 0.0], "r²SCAN+rVV10": [0.0, 0.0, 0.0], "optB88-vdW": [0.0, 0.0, 0.0], "RPBE": [-1.8, -2.2, -2.5], "range": [1.8, 2.2, 2.5], "range_without_RPBE": [0.0, 0.0, 0.0]}}}, "in_rev-vdW-DF2": {"apart": {"SiH2I2*": "I to 2 Nb and 1 Si; Si to 1 Si; I to 1 Nb", "I*": "I to 1 Nb and 1 Si", "SiH2I*": "Si to 2 Nb and 2 Si; H to 1 Nb; I to 1 Nb and 1 Si"}, "along_the_path": {"before": {"eV_against_the_top_on_the_structures_mesh": -0.01, "parting_I1–Si2_Å": 2.73, "bonded": "I to 1 Nb; Si to 1 Si; I to 2 Nb and 1 Si"}, "top": {"eV_against_the_top_on_the_structures_mesh": 0.0, "parting_I1–Si2_Å": 3.02, "bonded": "I to 1 Nb and 1 Si; Si to 1 Si; I to 2 Nb and 1 Si"}, "after": {"eV_against_the_top_on_the_structures_mesh": -0.13, "parting_I1–Si2_Å": 3.6, "bonded": "I to 1 Nb and 1 Si; Si to 1 Si; I to 1 Nb"}}, "at_the_top": {"bonds_to_the_slab_Å": {"I1–Si(s)": [2.91], "I1–Nb(s)": [2.96], "Si2–Si(s)": [2.34], "I5–Nb(s)": [3.01, 3.25], "I5–Si(s)": [3.06]}, "own_bonds_Å": {"I1–Si2": 3.02, "Si2–H3": 1.49, "Si2–H4": 1.5, "Si2–I5": 2.73}, "bader_charge_e": -0.62, "bader_charges_e": {"I1": -0.39, "Si2": 1.41, "H3": -0.63, "H4": -0.63, "I5": -0.39}, "work_function_eV": {"clean": 4.98, "with_it": 4.63}, "d_band_centre_of_the_bonded_atoms_when_clean_eV": 0.63, "largest_move_of_a_slab_atom_Å": 0.18, "wavenumbers_cm-1": "33i 36 42 70 83 92 97 157 277 385 571 605 855 2101 2149", "structure_Å": "I1 0.00 0.00 2.02; Si2 1.53 2.59 2.25; H3 0.33 3.25 2.83; H4 2.43 2.07 3.32; I5 3.09 4.78 1.75; Nb(s) 0.99 -0.20 -0.76; Si(s) -1.33 -1.42 -0.15; Si(s) 1.88 2.14 -0.03; Nb(s) 2.84 6.28 -1.12; Nb(s) 4.22 3.45 -0.69; Si(s) 5.29 5.85 -0.09"}}, "doubts": ["Some of these results are doubtful; see the notes after them."], "notes_on_the_results": {"doubts": ["SiH2I* is 0.26 eV higher in rev-vdW-DF2 in the lowest pose found with no bond past the usual limit.", "On PET-MAD the molecule broke as it landed in 29 of 112 tries, so it probably also has a faster way to split than this one."]}, "run_times": ["a search for a fragment's poses with the learned potential PET-MAD (92 atoms): 843 s on 16 vCPUs (AMD EPYC).", "a search for a step's saddles with the learned potential PET-MAD (92 atoms): 706 s on 16 vCPUs (AMD EPYC).", "rev-vdW-DF2 search for a saddle and its ends in our DFT code, with the learned potential PET-MAD choosing the steps (92 atoms): 1,124 s on 16 vCPUs (AMD EPYC).", "rev-vdW-DF2 relaxation of a slab in our DFT code (87 atoms): 33 s on 16 vCPUs (AMD EPYC).", "rev-vdW-DF2 single point on a slab in our DFT code, with a search for lower electronic states, 3 runs (87 to 92 atoms): 16 to 206 s each on 16 vCPUs (AMD EPYC).", "r²SCAN+rVV10 single point on a slab in our DFT code, with a search for lower electronic states, 2 runs (87 to 92 atoms): 89 to 110 s each on 16 vCPUs (AMD EPYC).", "optB88-vdW single point on a slab in our DFT code, with a search for lower electronic states, 2 runs (87 to 92 atoms): 48 to 57 s each on 16 vCPUs (AMD EPYC).", "RPBE single point on a slab in our DFT code, with a search for lower electronic states, 2 runs (87 to 92 atoms): 24 to 38 s each on 16 vCPUs (AMD EPYC).", "searches for saddles and their ends with a learned potential, and not DFT (92 atoms): 7 s on one shared H100.", "rev-vdW-DF2 force constants of an adsorbate by finite differences in our DFT code (92 atoms): 375 s on 16 vCPUs (AMD EPYC)."]}